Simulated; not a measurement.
{"formula": "AuInSe2", "space_group": "C2", "property": "spin–orbit splittings at the band edges", "method": {"name": "r²SCAN with spin–orbit coupling", "program": "dft", "known_error": "In our tests on 11 semiconductors with no atom heavier than tellurium, r²SCAN's split-off energies were typically 5% under the measured ones (in Carrier and Wei, arXiv:cond-mat/0403409), while its gaps are usually too narrow, and its spin splittings have had only one test against measurement (Sakano et al., arXiv:1205.3005)."}, "notes": ["The bands, and so the gap, were made self-consistent with spin–orbit coupling, with no atom moved.", "Coordinates of k are in the reciprocal axes of the conventional cell.", "The remaining notes are on the crystal's structure and ground state.", "The gap in r²SCAN+rVV10 is typically 20 to 30% too narrow, by our tests."], "caution": "The crystal's structure or ground state is in some doubt; see the notes after the results.", "values": {"r²SCAN_gap_without_the_coupling_eV": 1.78, "r²SCAN_gap_with_the_coupling_eV": 1.7, "valence_top_at": "near k = (0.36, 0, −0.21)", "conduction_bottom_at": "near k = (0.08, 0, 0.06)", "valence_spin_splitting_meV": 170, "conduction_spin_splitting_meV": 59}, "structure": {"cell": {"a": 5.088, "b": 6.443, "c": 6.415, "beta": 91.48}, "sites": [["Au", "2a", 0, 0, 0], ["In", "2b", 0, 0.7433, 0.5], ["Se", "4c", 0.1688, 0.4384, 0.2577]], "relaxed_in": "r²SCAN+rVV10", "starting_structure": "a calculated one from the Alexandria database"}, "ground_state": {"method": "r²SCAN+rVV10", "program": "dft", "energy_above_hull_meV_per_atom": 64, "magnetic_order": "none"}, "notes_on_the_results": {"notes": ["Without the coupling, neither edge is a threefold level that lies clear of the other bands, so no split-off energy is given.", "Spins at the valence edge: the band's two branches lie 172 meV apart, with their spins along [0 0 1]. The edge is a valley away from the k-points at which time reversal makes them meet, so it has no linear coefficient. Of such points the band comes nearest to the edge at the zone-boundary point k = (0, 0, 0.5), 7.5 meV lower, near which its branches part by 2αk, with α of 0.31 eV Å roughly along [3 0 1], 0.09 roughly along [2 0 −3], and next to nothing at right angles to both.", "Spins at the conduction edge: the band's two branches lie 59 meV apart. The edge lies 0.121 Å⁻¹ from Γ, where time reversal makes them meet, and 58 meV lower than the band there. The mean of the two branches is lower at the edge too, and without the coupling the edge already lies 0.08 Å⁻¹ from Γ. So it has been moved by something besides the splitting, and no linear coefficient describes it. Close to Γ the band's branches part by 2αk, with α of 0.35 eV Å along [1 0 0], 0.23 along [0 1 0], and next to nothing at right angles to both, which doesn't count as the edge's.", "The remaining notes are on the crystal's structure and ground state.", "Another structure of this formula, one from OQMD in space group I-42m, lies 49 meV per atom below the crystal."]}, "run_times": {"this_property": ["r²SCAN single point, 2 runs (4 atoms): 7 s (96 k-points) and 14 s (360 k-points) on 4 vCPUs (Intel Xeon).", "r²SCAN single point with band energies, 3 runs (4 atoms, 96 k-points): from 8 s (bands at 20 k-points) to 17 s (bands at 161 k-points) on 4 vCPUs (Intel Xeon), summing to 34 s.", "r²SCAN+SOC single point with band energies (4 atoms, 96 k-points, with a search for the band edges over many further k-points): 8 s on 16 vCPUs (AMD EPYC).", "Together these used 5.8 vCPU-minutes."]}}